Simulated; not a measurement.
{"formula": "Ba2Au7Ga", "space_group": "P-4m2", "property": "orbital make-up of the electronic states", "method": {"name": "r²SCAN, with Löwdin's projections of the states", "program": "our DFT code", "known_error": "In our tests on 61 crystals, our DFT code and VASP agreed within 0.05 eV on a centre and 1 point on a share nine times in ten, but another choice of orbitals often changes a share by 10 to 60% of itself, and typically moves a centre by 0.1 eV, or by 0.3 for an early metal's d and 0.7 for a metal's p."}, "notes": ["Our DFT code projects the states on free atoms' orbitals, made orthogonal by Löwdin's method, and our own script averages over energy, so counts and shares are approximate.", "A shell's centre is the mean energy of the middle 80% of its filled states, over all its element's atoms, and its marks are the means around their 10% and 90% points. Its count includes its share of the bonds, so a formally empty shell has one too.", "Energies are from the Fermi level, and states are counted down to −12 eV, or −17 for Ba 5p, Ga 4s and Ga 4p. A shell may have gaps between its marks, so its centre is a mean and needn't be a level. Weight in a distant band can pull a mark far out, and the centre too.", "Densities of states are of both spins, and are converged to about 5%, except beside narrow peaks and in dips. Those at the Fermi level are averaged over about 0.1 eV, so beside a steep edge they take in its tail.", "The rest of the states lies in shells that aren't named, such as most elements' outer s, or in no orbital, as between the atoms. Most metals' empty p shells aren't projected on, so their neighbours' counts and shares take in part of that weight.", "The empty d shell of Ba is projected on for the shares, and not for the counts.", "The d shell of Ba is wide enough to take in part of the neighbours' states, so its weight at the Fermi level can be too high.", "These states are calculated without spin–orbit coupling, which would split Au 5d and Ba 5p."], "structure": {"cell": {"a": 4.687, "c": 11.063}, "sites": [["Ba", "2g", 0, 0.5, 0.2428], ["Au", "1a", 0, 0, 0], ["Au", "1b", 0.5, 0.5, 0], ["Au", "1c", 0.5, 0.5, 0.5], ["Au", "2g", 0, 0.5, 0.6195], ["Au", "2g", 0, 0.5, 0.8622], ["Ga", "1d", 0, 0, 0.5]], "relaxed_in": "r²SCAN", "starting_structure": "a calculated one from the Alexandria database"}, "values": {"filled_shells": {"Ba 5p": {"electrons_per_atom": 6.0, "centre_eV": -13.69, "lower_mark_eV": -13.8, "upper_mark_eV": -13.5}, "Au 5d": {"electrons_per_atom": 9.8, "centre_eV": -4.29, "lower_mark_eV": -5.7, "upper_mark_eV": -2.6}, "Ga 4s": {"electrons_per_atom": 1.6, "centre_eV": -5.85, "lower_mark_eV": -8.2, "upper_mark_eV": -1.5}, "Ga 4p": {"electrons_per_atom": 2.4, "centre_eV": -2.98, "lower_mark_eV": -6.4, "upper_mark_eV": -0.3}}, "states_at_the_fermi_level_per_eV_per_atom": 0.31, "mean_states_per_eV_per_atom_in_ranges_from_the_fermi_level": {"−1.5 to 0 eV": 0.32, "−0.3 to 0 eV": 0.32, "0 to 0.3 eV": 0.36, "0 to 1.5 eV": 0.43}, "shares_at_the_fermi_level_percent": {"Ga 4p": 24, "Ba 5d": 21, "Au 5d": 16, "Ga 4s": 2, "the rest": 37}, "states_at_the_fermi_level_per_eV_per_atom_of_its_element": {"Ba 5d": 0.33, "Au 5d": 0.071, "Ga 4s": 0.056, "Ga 4p": 0.75}}, "ground_state": {"method": "r²SCAN", "program": "our DFT code", "energy_above_hull_meV_per_atom": 68, "magnetic_order": "none"}, "notes_on_the_results": {"notes": ["Within 1.5 eV of the Fermi level the density of states, per eV and atom and averaged over about 0.1 eV, is highest (0.59) at +1.40 eV. Within 1.5 eV of the Fermi level it is lowest (0.27) at −0.70 eV."]}, "run_times": {"this_property": ["Our DFT code, r²SCAN single point with density of states, 2 runs (10 atoms, 256 k-points, 1,176-point k-mesh for the density of states): 27 to 30 s each on 16 vCPUs (AMD EPYC).", "Of these, the runs added for the analysis of the shells (methods run: r²SCAN) used 8.0 vCPU-minutes.", "Of these, the runs added for the analysis of the Fermi level (methods run: r²SCAN) used 7.2 vCPU-minutes.", "A calculation may also rest on runs that weren't added for it."]}}